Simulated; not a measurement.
{"title": "First ligand exchange, on hydroxylated rutile SnO₂(110), with 4.7 terminal OH and 4.7 bridging OH per nm²: Si₂Cl₆ binds at O–H and loses Cl as HCl", "sort": "first ligand exchange", "process": "Steps of this sort occur in a precursor's half-cycle of atomic layer deposition. These molecules and this surface are one of many combinations that were calculated for comparison, and need not be a working process.", "equation": "O–H* + Si₂Cl₆ → O–Si(SiCl₃)Cl₂* + HCl", "notation": "A star marks what is bound to the surface. SiCl₃ is trichlorosilyl.", "surface": "hydroxylated rutile SnO₂(110), with 4.7 terminal OH and 4.7 bridging OH per nm²", "molecules": ["Si₂Cl₆, hexachlorodisilane (HCDS)", "HCl, hydrogen chloride"], "series": [{"series": "on several surfaces: Si₂Cl₆ binds at X–H and loses Cl as HCl", "what_changes": "the surface", "here": "hydroxylated rutile SnO₂(110), with 4.7 terminal OH and 4.7 bridging OH per nm²"}], "method": {"slab": "The slab was cut from the bulk crystal, with 4 trilayers, of which the lowest 2 are held. Water was split on it, at places that were sought with the learned potential PET-MAD and ranked in r²SCAN+rVV10. Its back has the same ending, which is held too. The cell has r²SCAN+rVV10's own lattice constants. Binding on this face changes with the number of layers. On the bare slab, split water is bound about 0.1 eV (6%) more weakly than with five or six. For this record DFT relaxed all but the 90 held atoms of the slab's 180 (Sn₄₈H₂₄O₁₀₈), in a periodic cell of 11.71 by 11.71 Å at 70° (1.29 nm²) that is 32.5 Å high.", "dft": "Plane-wave PAW DFT in our DFT code, with a cutoff of 540 eV (around which the plane waves fade out), the Γ point alone, Gaussian smearing of 0.01 eV and a dipole correction. Each gas is one molecule in a box, at the same cutoff. Structures were converged on r²SCAN+rVV10's own forces, to 0.03 eV/Å unless a doubt says otherwise, by our optimiser, in which a learned potential only chooses the next point. Each energy is then a single point with a search for lower electronic states, magnetic ones included. The values in HSE06-D3(BJ), rev-vdW-DF2, RPBE and ωB97M-V are such single points on r²SCAN+rVV10's structures, and not those methods' own minima or saddles. RPBE has no dispersion term, so can put a state that dispersion binds, as it does a large adsorbed molecule, far too high.", "search": "Paths were searched with the potential PET-MAD (PET-MAD-S 1.6, learned from r²SCAN without spin), with D3(BJ) added. From 18 choices of reacting atoms it relaxed 224 poses with the bonds half made, tried to climb from 32 of them to saddles, and drove the bonds from 20 other starts, and found 17 paths, repeats included. The choices were of these sorts: at an OH bonded to one Sn, with that group's own hydrogen; at an OH bonded to two Sn, with that group's own hydrogen; at an OH bonded to two Sn, with the proton of a neighbour, an OH bonded to one Sn; at an OH bonded to one Sn, with the proton of a neighbour, an OH bonded to one Sn; at an OH bonded to one Sn, with the proton of a neighbour, an OH bonded to two Sn; at an OH bonded to two Sn, with the proton of a neighbour, an OH bonded to two Sn. A second learned potential made 164 further searches for saddles and relaxed 200 poses of the adsorbed gas. The path that is given began as the second potential's proposal. 7 of the lowest paths were then tried in DFT. The record gives one that runs downhill from the gas if there is one, and otherwise the lowest, preferring those without side reactions. Each saddle has a negative curvature in DFT, and was followed down on both sides. A lower path, or another reaction altogether, may exist. Any barrier between the gas and the path's start wasn't searched for in DFT.", "zero_point_terms": "They are harmonic, from the vibrations of 11 atoms at and around the reacting bonds, with all the others held. Each is for r²SCAN+rVV10's own states, and needn't suit a method whose value is between others.", "warnings": "The optimiser's points go through the program's interface for dynamics, which can warn of a trajectory's energy whenever the search jumps to an unrelated structure. A real change of electronic state at a given structure shows against its single point, and is then listed as a doubt."}, "known_errors": ["This sort of step missed our check against measurements. Against 4 measured apparent activation energies, of silanes with silica's OH and of water with Al–CH₃, with zero-point terms added, r²SCAN+rVV10 was off by 0.27 eV on average (31% of their mean size), and too low in 2. On the same structures the error was 0.26 eV (30%) in HSE06-D3(BJ), 0.28 eV (33%) in rev-vdW-DF2, 0.48 eV (56%) in RPBE. Of 5 differences over 0.3 eV between those cases, r²SCAN+rVV10 had the right sign in 3, and was off by 0.45 eV (55%) on average. One reference was measured in supercritical CO₂, and one is our slope through two measured rates. No barrier of a metal precursor, or on a nitride, was checked. As a rough test of energies, one molecule's ligand exchanges in r²SCAN+rVV10 released this share of a whole cycle's measured heat, which includes the film's condensation: 72% for Al₂O₃.", "In 97 random steps of this kind, searched with one potential, a second search with twice the tries found a path more than 0.1 eV lower, or one with no barrier, in 16, where barriers averaged 0.9 eV. Three slower ones hadn't ended, and neither search can find a mechanism that wasn't among its routes.", "On our structures, mostly of non-metals, VASP's single points repeated 133 of r²SCAN+rVV10's barriers to 0.008 eV on average (1% of their mean size), and 159 reaction energies to 0.012 eV (1%). A finer k-mesh moved such values by under 0.01 eV on average (under 1%), and by 0.17 eV at most.", "Energies are electronic ones, extrapolated to no smearing, with no zero-point, thermal or entropy terms and no spin–orbit coupling. They hold for this slab and coverage, and the slab's size wasn't varied for this case."], "doubts": ["Some of these results are doubtful; see the notes after them."], "reacting_bonds": {"site_and_mechanism": "at an OH bonded to one Sn, with that group's own hydrogen", "bonds_to_form": ["H175–Cl187", "Si181–O174"], "bonds_to_break": ["O174–H175", "Si181–Cl187"]}, "outcome": "Two saddles were found on the path.", "values": [{"quantity": "barrier", "definition": "The energy of saddle 1 less that of the adsorbed complex. It's the path's largest rise from a minimum to a later saddle. The path itself starts 0.11 eV above the latter, and no barrier between those two was calculated. In RPBE, another of the path's saddles or minima gives a larger value, which is the one given.", "eV": {"r²SCAN+rVV10": 0.49, "HSE06-D3(BJ)": 0.44, "rev-vdW-DF2": 0.5, "RPBE": 0.91, "ωB97M-V": 0.45}, "agreement": "The slab's 4 methods with dispersion span 0.06 eV, or 12% of r²SCAN+rVV10's value.", "zero_point_term_to_add_eV": {"r²SCAN+rVV10": 0.0}}, {"quantity": "saddle's energy from the gas", "definition": "The energy of saddle 1 less that of the reactants apart. It's negative where the saddle lies below the gas's level.", "eV": {"r²SCAN+rVV10": -0.13, "HSE06-D3(BJ)": -0.31, "rev-vdW-DF2": 0.03, "RPBE": 1.38, "ωB97M-V": -0.25}, "agreement": "The slab's 4 methods with dispersion lie on both sides of zero, and span 0.34 eV, or 262% of r²SCAN+rVV10's value. RPBE, without dispersion, has the opposite sign to r²SCAN+rVV10.", "zero_point_term_to_add_eV": {"r²SCAN+rVV10": 0.02}}, {"quantity": "reverse barrier", "definition": "The energy of saddle 1 less that of the path's end. It's the largest such rise on the way back from the path's end.", "eV": {"r²SCAN+rVV10": 0.6, "HSE06-D3(BJ)": 0.6, "rev-vdW-DF2": 0.52, "RPBE": 0.52, "ωB97M-V": 0.62}, "agreement": "The slab's 4 methods with dispersion span 0.10 eV, or 17% of r²SCAN+rVV10's value.", "zero_point_term_to_add_eV": {"r²SCAN+rVV10": 0.08}}, {"quantity": "largest rise", "definition": "Each method's own largest rise from one state to a later one, between the reactants and the products, among the states that it calculated. In r²SCAN+rVV10 it's from the adsorbed complex to saddle 1.", "eV": {"r²SCAN+rVV10": 0.49, "HSE06-D3(BJ)": 0.44, "rev-vdW-DF2": 0.5, "RPBE": 1.38, "ωB97M-V": 0.45}, "agreement": "The slab's 4 methods with dispersion span 0.06 eV, or 12% of r²SCAN+rVV10's value.", "zero_point_term_to_add_eV": {"r²SCAN+rVV10": 0.0}}, {"quantity": "adsorption energy", "definition": "The energy of the adsorbed complex less that of the reactants apart. It's negative where the gas binds, before it reacts. Places near the reacting sites were searched, and DFT also began from the lowest pose of a separate search over the whole face.", "eV": {"r²SCAN+rVV10": -0.63, "HSE06-D3(BJ)": -0.75, "rev-vdW-DF2": -0.48, "RPBE": 0.59, "ωB97M-V": -0.7}, "agreement": "The slab's 4 methods with dispersion agree on the sign, and span 0.27 eV, or 43% of r²SCAN+rVV10's value. RPBE, without dispersion, has the opposite sign to r²SCAN+rVV10.", "zero_point_term_to_add_eV": {"r²SCAN+rVV10": 0.02}}, {"quantity": "reaction energy", "definition": "The energy of the products apart less that of the reactants apart. It's negative where the step releases energy. The surface after was relaxed from this path's end, and may not be in its lowest form.", "eV": {"r²SCAN+rVV10": -0.54, "HSE06-D3(BJ)": -0.73, "rev-vdW-DF2": -0.36, "RPBE": 0.52, "ωB97M-V": -0.7}, "agreement": "The slab's 4 methods with dispersion agree on the sign, and span 0.37 eV, or 69% of r²SCAN+rVV10's value. RPBE, without dispersion, has the opposite sign to r²SCAN+rVV10.", "zero_point_term_to_add_eV": {"r²SCAN+rVV10": -0.12}}, {"quantity": "reaction energy to the lowest product found", "definition": "The same equation's energy, to the lowest product of a separate search over sites and conformers, which a learned potential proposed and DFT relaxed. No path to that product was calculated. This case's series take this value. Its route or site, before it relaxed: at an OH bonded to one Sn, with that group's own hydrogen. In it O174 is bonded to Si181 and Sn144; Si181 is bonded to O174, Cl188, Cl187 and Si183.", "eV": {"r²SCAN+rVV10": -0.65, "HSE06-D3(BJ)": -0.83, "rev-vdW-DF2": -0.51, "RPBE": 0.35, "ωB97M-V": -0.78}, "agreement": "The slab's 4 methods with dispersion agree on the sign, and span 0.32 eV, or 49% of r²SCAN+rVV10's value. RPBE, without dispersion, has the opposite sign to r²SCAN+rVV10."}, {"quantity": "reaction energy before anything leaves", "definition": "The energy of the path's end less that of the reactants apart.", "eV": {"r²SCAN+rVV10": -0.73, "HSE06-D3(BJ)": -0.9, "rev-vdW-DF2": -0.49, "RPBE": 0.86, "ωB97M-V": -0.87}, "agreement": "The slab's 4 methods with dispersion agree on the sign, and span 0.41 eV, or 56% of r²SCAN+rVV10's value. RPBE, without dispersion, has the opposite sign to r²SCAN+rVV10.", "zero_point_term_to_add_eV": {"r²SCAN+rVV10": -0.06}}, {"quantity": "desorption energy of what leaves", "definition": "The energy of the products apart less that of the path's end. It includes the surface's relaxation afterwards, and no barrier to it was searched for.", "eV": {"r²SCAN+rVV10": 0.19, "HSE06-D3(BJ)": 0.17, "rev-vdW-DF2": 0.13, "RPBE": -0.34, "ωB97M-V": 0.17}, "agreement": "The slab's 4 methods with dispersion agree on the sign, and span 0.06 eV, or 32% of r²SCAN+rVV10's value. RPBE, without dispersion, has the opposite sign to r²SCAN+rVV10.", "zero_point_term_to_add_eV": {"r²SCAN+rVV10": -0.06}}], "rate_constants": {"about": "log₁₀ of rates in s⁻¹ over one saddle at one site, by harmonic transition-state theory. Each takes its method's energies, and r²SCAN+rVV10's quantum vibrations of the atoms that the zero-point terms cover, with those under 50 cm⁻¹ raised to that. The spread is that of the methods with dispersion. It isn't the whole error, since tunnelling, other paths, anharmonic motion and the other atoms' entropy are left out. None is given where a barrier is too low for the theory, or from a molecule that the method binds by under 3kT. They haven't been checked against measurements, and aren't rates of growth or etching.", "tables": [{"of": "From the gas over saddle 1. It's for a free site and an ideal gas at 1 Torr, and holds while adsorbed molecules mostly desorb again. None is given where they would mostly fill the site.", "rates": [{"celsius": 100, "log10_per_second": {"r²SCAN+rVV10": 0.2, "HSE06-D3(BJ)": 2.6, "rev-vdW-DF2": -1.9, "RPBE": -20.2, "ωB97M-V": 1.8}, "spread_in_decades": 4.5}, {"celsius": 200, "log10_per_second": {"r²SCAN+rVV10": 0.0, "HSE06-D3(BJ)": 1.9, "rev-vdW-DF2": -1.7, "RPBE": -16.1, "ωB97M-V": 1.3}, "spread_in_decades": 3.6}, {"celsius": 300, "log10_per_second": {"r²SCAN+rVV10": -0.1, "HSE06-D3(BJ)": 1.5, "rev-vdW-DF2": -1.5, "RPBE": -13.4, "ωB97M-V": 1.0}, "spread_in_decades": 3.0}, {"celsius": 400, "log10_per_second": {"r²SCAN+rVV10": -0.1, "HSE06-D3(BJ)": 1.2, "rev-vdW-DF2": -1.3, "RPBE": -11.4, "ωB97M-V": 0.8}, "spread_in_decades": 2.5}]}, {"of": "From the adsorbed complex over saddle 1. The molecule can desorb instead, so this doesn't rank gases by how readily they react. In RPBE another saddle or minimum gives a larger rise, so there the step is probably slower.", "rates": [{"celsius": 100, "log10_per_second": {"r²SCAN+rVV10": 5.1, "HSE06-D3(BJ)": 5.9, "rev-vdW-DF2": 5.0, "RPBE": null, "ωB97M-V": 5.8}, "spread_in_decades": 0.9}, {"celsius": 200, "log10_per_second": {"r²SCAN+rVV10": 6.5, "HSE06-D3(BJ)": 7.1, "rev-vdW-DF2": 6.4, "RPBE": null, "ωB97M-V": 7.0}, "spread_in_decades": 0.7}, {"celsius": 300, "log10_per_second": {"r²SCAN+rVV10": 7.4, "HSE06-D3(BJ)": 7.9, "rev-vdW-DF2": 7.4, "RPBE": null, "ωB97M-V": 7.9}, "spread_in_decades": 0.5}, {"celsius": 400, "log10_per_second": {"r²SCAN+rVV10": 8.1, "HSE06-D3(BJ)": 8.5, "rev-vdW-DF2": 8.0, "RPBE": null, "ωB97M-V": 8.4}, "spread_in_decades": 0.5}]}, {"of": "Backwards from the path's end over saddle 1. The molecule can desorb instead, so this doesn't rank gases by how readily they react.", "rates": [{"celsius": 100, "log10_per_second": {"r²SCAN+rVV10": 2.6, "HSE06-D3(BJ)": 2.6, "rev-vdW-DF2": null, "RPBE": null, "ωB97M-V": 2.4}}, {"celsius": 200, "log10_per_second": {"r²SCAN+rVV10": 4.5, "HSE06-D3(BJ)": null, "rev-vdW-DF2": null, "RPBE": null, "ωB97M-V": null}}]}]}, "notes": ["Where two minima follow each other on the path, the saddle between them wasn't located. They can differ in conformation or in bonding."], "states": {"about": "All of these are r²SCAN+rVV10's, unless a key names another method. An atom's number is its place in the cell, and a bonded neighbour is any atom within about 1.3 times the sum of the covalent radii, which at a saddle can be a mere contact. Energies count from the surface before the step, with any arriving gas far away. An imaginary wavenumber is from DFT's curvature along a direction that the optimiser's model gave, so its size is a lower limit. Stiff vibrations are the harmonic ones above 1300 cm⁻¹, of the atoms around the reacting bonds alone. A slab's gap and edges are those of the whole thin slab at its k-points, surface states and underside included, so they aren't the material's own. Where a molecule has no bound empty level, its LUMO is a state of its box. The dipole is the whole cell's, and is positive where its positive end is on top.", "in_order": [{"state": "the surface before the step", "is": "a minimum", "lengths_Å": {"O174–H175": 0.97}, "stiff_vibrations_per_cm": [3734], "bonded_neighbours_Å": {"O174": "H175 0.97, Sn144 2.02", "H175": "O174 0.97"}, "bader_charges_e": {"O174": -1.24, "H175": 0.59}, "gap_eV": {"r²SCAN+rVV10": 2.29, "HSE06-D3(BJ)": 3.39}, "band_edges_from_the_vacuum_eV": {"r²SCAN+rVV10": {"highest_filled": -7.49, "lowest_empty": -5.2}, "HSE06-D3(BJ)": {"highest_filled": -8.39, "lowest_empty": -5.0}}, "dipole_e_Å": -0.01}, {"state": "the arriving gas", "is": "a molecule of Si₂Cl₆", "lengths_Å": {"Si181–Cl187": 2.03}, "bonded_neighbours_Å": {"Si181": "Cl188 2.03, Cl186 2.03, Cl187 2.03, Si183 2.33", "Cl187": "Si181 2.03"}, "bader_charges_e": {"Si181": 2.27, "Cl187": -0.76}, "homo_lumo_gap_eV": {"r²SCAN+rVV10": 6.07, "HSE06-D3(BJ)": 6.81}}, {"state": "the adsorbed complex", "is": "a minimum off the path, the lowest that was found with the gas whole, which may lie at another site", "energy_eV": -0.63, "lengths_Å": {"Si181–Cl187": 2.04, "Cl186–H178": 2.52, "Cl188–H176": 2.77}, "stiff_vibrations_per_cm": [3734], "bonded_neighbours_Å": {"H176": "O169 0.97", "H178": "O170 0.97", "Si181": "Cl188 2.03, Cl187 2.04, Cl186 2.04, Si183 2.36", "Cl186": "Si181 2.04", "Cl187": "Si181 2.04", "Cl188": "Si181 2.03"}, "bader_charges_e": {"H176": 0.59, "H178": 0.59, "Si181": 2.28, "Cl186": -0.75, "Cl187": -0.76, "Cl188": -0.75, "sum over the atoms from the gas": 0.01}, "gap_eV": {"r²SCAN+rVV10": 2.29, "HSE06-D3(BJ)": 3.34}, "dipole_e_Å": -0.08}, {"state": "the path's start", "is": "a minimum", "energy_eV": -0.52, "lengths_Å": {"H175–Cl187": 3.97, "Si181–O174": 3.71, "O174–H175": 0.97, "Si181–Cl187": 2.04}, "stiff_vibrations_per_cm": [3659], "bonded_neighbours_Å": {"O174": "H175 0.97, Sn144 2.03", "H175": "O174 0.97", "Si181": "Cl186 2.04, Cl187 2.04, Cl188 2.04, Si183 2.35", "Cl187": "Si181 2.04"}, "bader_charges_e": {"O174": -1.24, "H175": 0.59, "Si181": 2.26, "Cl187": -0.75, "sum over the atoms from the gas": 0.01}, "gap_eV": {"r²SCAN+rVV10": 2.29, "HSE06-D3(BJ)": 3.36}, "dipole_e_Å": -0.03}, {"state": "saddle 1", "is": "a saddle", "energy_eV": -0.13, "lengths_Å": {"H175–Cl187": 3.63, "Si181–O174": 2.23, "O174–H175": 0.98, "Si181–Cl187": 2.07}, "angles_deg": {"O174–H175–Cl187": 36, "Si181–Cl187–H175": 47, "H175–O174–Si181": 108, "Cl187–Si181–O174": 85}, "imaginary_wavenumber_per_cm": 84, "stiff_vibrations_per_cm": [3457], "bonded_neighbours_Å": {"O174": "H175 0.98, Sn144 2.09, Si181 2.23", "H175": "O174 0.98", "Si181": "Cl187 2.07, Cl188 2.09, Cl186 2.11, O174 2.23, Si183 2.36", "Cl187": "Si181 2.07"}, "bader_charges_e": {"O174": -1.29, "H175": 0.61, "Si181": 2.27, "Cl187": -0.75}, "gap_eV": {"r²SCAN+rVV10": 1.86, "HSE06-D3(BJ)": 2.6}, "dipole_e_Å": -0.5}, {"state": "intermediate 1", "is": "a minimum", "energy_eV": -0.18, "lengths_Å": {"H175–Cl187": 3.62, "Si181–O174": 1.91, "O174–H175": 0.99, "Si181–Cl187": 2.09}}, {"state": "intermediate 2", "is": "a minimum", "energy_eV": -0.28, "lengths_Å": {"H175–Cl187": 2.08, "Si181–O174": 1.73, "O174–H175": 0.99, "Si181–Cl187": 2.36}}, {"state": "saddle 2", "is": "a saddle", "energy_eV": -0.25, "lengths_Å": {"H175–Cl187": 1.87, "Si181–O174": 1.7, "O174–H175": 1.03, "Si181–Cl187": 2.69}, "angles_deg": {"O174–H175–Cl187": 140, "Si181–Cl187–H175": 50, "H175–O174–Si181": 96, "Cl187–Si181–O174": 73}, "imaginary_wavenumber_per_cm": 62, "stiff_vibrations_per_cm": [2687], "bonded_neighbours_Å": {"O174": "H175 1.03, Si181 1.70, Sn144 2.19", "H175": "O174 1.03", "Si181": "O174 1.70, Cl186 2.05, Cl188 2.11, Cl187 2.69, Si183 2.34", "Cl187": "Si181 2.69"}, "bader_charges_e": {"O174": -1.46, "H175": 0.62, "Si181": 2.21, "Cl187": -0.69}, "gap_eV": {"r²SCAN+rVV10": 1.4, "HSE06-D3(BJ)": 2.14}, "dipole_e_Å": -0.6}, {"state": "the path's end", "is": "a minimum", "energy_eV": -0.73, "lengths_Å": {"H175–Cl187": 1.3, "Si181–O174": 1.58, "O174–H175": 3.21, "Si181–Cl187": 3.58}, "stiff_vibrations_per_cm": [2660], "bonded_neighbours_Å": {"O174": "Si181 1.58, Sn144 2.02", "H175": "Cl187 1.30", "Si181": "O174 1.58, Cl186 2.07, Cl188 2.10, Si183 2.36", "Cl187": "H175 1.30"}, "bader_charges_e": {"O174": -1.54, "H175": 0.36, "Si181": 2.4, "Cl187": -0.37}, "gap_eV": {"r²SCAN+rVV10": 2.04, "HSE06-D3(BJ)": 2.78}, "dipole_e_Å": -0.44}, {"state": "the surface after the step", "is": "a minimum", "lengths_Å": {"Si181–O174": 1.58}, "bonded_neighbours_Å": {"O174": "Si181 1.58, Sn144 2.01", "Si181": "O174 1.58, Cl188 2.07, Cl186 2.08, Si183 2.37"}, "bader_charges_e": {"O174": -1.55, "Si181": 2.44}, "gap_eV": {"r²SCAN+rVV10": 2.15, "HSE06-D3(BJ)": 2.88}, "band_edges_from_the_vacuum_eV": {"r²SCAN+rVV10": {"highest_filled": -7.81, "lowest_empty": -5.66}, "HSE06-D3(BJ)": {"highest_filled": -8.36, "lowest_empty": -5.48}}, "dipole_e_Å": -0.34}, {"state": "the leaving gas", "is": "a molecule of HCl", "lengths_Å": {"H175–Cl187": 1.28}, "stiff_vibrations_per_cm": [2971], "bonded_neighbours_Å": {"H175": "Cl187 1.28", "Cl187": "H175 1.28"}, "bader_charges_e": {"H175": 0.29, "Cl187": -0.29}, "homo_lumo_gap_eV": {"r²SCAN+rVV10": 7.77, "HSE06-D3(BJ)": 8.29}}]}, "structures": {"about": "Positions in Å of the reacting groups and the atoms that hold them, with the vacuum along +z. The slab is periodic in its plane, so two bonded atoms may be printed a cell apart. The minima and saddles are r²SCAN+rVV10's.", "the path's start": "Sn144 5.90 8.30 18.52; O174 5.56 8.73 20.48; H175 4.91 8.08 20.80; Si181 7.26 8.46 23.76; Cl182 3.69 8.21 23.46; Si183 5.35 7.08 23.79; Cl184 5.50 5.64 22.36; Cl185 5.18 6.18 25.61; Cl186 8.19 8.36 25.57; Cl187 8.57 7.84 22.33; Cl188 6.73 10.39 23.41", "saddle 1": "Sn144 5.92 8.27 18.59; O174 5.58 8.29 20.65; H175 4.74 7.79 20.74; Si181 6.37 8.65 22.71; Cl182 3.00 7.78 23.48; Si183 4.89 6.99 23.47; Cl184 4.97 5.33 22.28; Cl185 5.31 6.36 25.35; Cl186 7.11 9.16 24.62; Cl187 8.17 7.99 21.92; Cl188 5.70 10.59 22.30", "saddle 2": "Sn144 5.91 8.28 18.48; O174 6.05 8.35 20.67; H175 7.01 8.01 20.83; Si181 5.71 8.71 22.30; Cl182 3.70 6.63 24.42; Si183 5.60 6.84 23.71; Cl184 6.02 5.17 22.62; Cl185 6.84 7.02 25.30; Cl186 6.44 10.50 22.99; Cl187 8.28 7.93 22.20; Cl188 3.68 9.29 22.15", "the path's end": "Sn144 5.90 8.29 18.57; O174 5.80 8.46 20.58; H175 8.09 6.36 21.38; Si181 5.33 8.57 22.09; Cl182 2.98 6.40 23.77; Si183 4.98 6.63 23.37; Cl184 5.61 4.93 22.44; Cl185 5.93 6.82 25.16; Cl186 6.61 9.83 23.11; Cl187 8.53 7.00 22.42; Cl188 3.51 9.60 22.31"}, "notes_on_the_results": {"doubts": ["One of the potential's lowest adsorbed complexes reacted as DFT relaxed it, by this step or another, so there may be a way with no barrier, or a deeper well before the saddle."]}, "run_times": ["search for the step's paths with the learned potential PET-MAD and D3(BJ) (188 atoms): 8,550 s on 16 vCPUs (AMD EPYC).", "first guesses at the step's saddles with the learned potential PET-MAD and D3(BJ) (188 atoms): 742 s on 16 vCPUs (AMD EPYC).", "searches for saddles and their ends with a learned potential, and not DFT, 3 runs (188 atoms): 46 to 372 s each on one shared H100.", "turning groups about their bonds, with no energies: 4 s on 4 vCPUs (AMD EPYC).", "relaxations with a learned potential, and not DFT, 2 runs (186 to 188 atoms): 36 s each on one shared H100.", "checks of the proposed structures with the learned potential PET-MAD and D3(BJ), 2 runs (188 atoms): 45 to 1,004 s each on 8 vCPUs (AMD EPYC, Intel Xeon).", "r²SCAN+rVV10 relaxation in our DFT code, with the learned potential PET-MAD choosing the steps, 11 runs (180 to 188 atoms): 51 to 282 s each on 16 vCPUs (AMD EPYC, AMD EPYC 9755, Intel Xeon).", "r²SCAN+rVV10 single point in our DFT code, with a search for lower electronic states, 17 runs (180 to 188 atoms): 71 to 261 s each on 16 vCPUs (AMD EPYC, AMD EPYC 9755, Intel Xeon, Intel Xeon 6975P-C).", "r²SCAN+rVV10 relaxation of a molecule in our DFT code, with the learned potential PET-MAD choosing the steps, 2 runs (2 to 8 atoms): 17 to 18 s each on 8 vCPUs (AMD EPYC).", "r²SCAN+rVV10 single point of a molecule in our DFT code, with a search for lower electronic states, 2 runs (2 to 8 atoms): 20 to 25 s each on 8 vCPUs (AMD EPYC, AMD EPYC 9755).", "r²SCAN+rVV10 search for saddles and their ends in our DFT code, with the learned potential PET-MAD choosing the steps (188 atoms): 3,304 s on 16 vCPUs (Intel Xeon).", "search for the lowest product with the learned potential PET-MAD and D3(BJ) (188 atoms): 591 s on 16 vCPUs (AMD EPYC).", "relaxations with the learned potential PET-MAD and D3(BJ) (186 atoms): 231 s on 16 vCPUs (AMD EPYC).", "rev-vdW-DF2 single point in our DFT code, with a search for lower electronic states, 2 runs (180 to 186 atoms): 87 to 211 s each on 16 vCPUs (AMD EPYC, Intel Xeon).", "RPBE single point in our DFT code, with a search for lower electronic states, 2 runs (180 to 186 atoms): 76 to 96 s each on 16 vCPUs (AMD EPYC, AMD EPYC 9755).", "HSE06-D3(BJ) single point in our DFT code, with a search for lower electronic states (186 atoms): 762 s on 16 vCPUs (Intel Xeon).", "ωB97M-V single point in our DFT code, with a search for lower electronic states (186 atoms): 3,935 s on 16 vCPUs (Intel Xeon).", "rev-vdW-DF2 single point of a molecule in our DFT code, with a search for lower electronic states, 2 runs (2 to 8 atoms): 13 to 36 s each on 8 vCPUs (AMD EPYC, Intel Xeon).", "RPBE single point of a molecule in our DFT code, with a search for lower electronic states, 2 runs (2 to 8 atoms): 6 to 17 s each on 8 vCPUs (AMD EPYC 9755, Intel Xeon).", "HSE06-D3(BJ) single point of a molecule in our DFT code, with a search for lower electronic states (8 atoms): 10 s on one H200.", "ωB97M-V single point of a molecule in our DFT code, with a search for lower electronic states (8 atoms): 16 s on one H200.", "HSE06-D3(BJ) single point of a molecule in our DFT code, with a search for lower electronic states (2 atoms): 13 s on 8 vCPUs (AMD EPYC 9755).", "ωB97M-V single point of a molecule in our DFT code, with a search for lower electronic states (2 atoms): 69 s on 8 vCPUs (Intel Xeon).", "HSE06-D3(BJ) single point in our DFT code, with a search for lower electronic states (180 atoms): 20 s on one H200.", "ωB97M-V single point in our DFT code, with a search for lower electronic states (180 atoms): 34 s on one H100.", "rev-vdW-DF2 single points on 6 structures in our DFT code, with a search for lower electronic states (188 atoms): 967 s on 16 vCPUs (AMD EPYC 9755).", "RPBE single points on 6 structures in our DFT code, with a search for lower electronic states (188 atoms): 710 s on 16 vCPUs (AMD EPYC 9755).", "HSE06-D3(BJ) single points on 6 structures in our DFT code, with a search for lower electronic states (188 atoms): 5,694 s on 16 vCPUs (AMD EPYC 9755).", "ωB97M-V single points on 6 structures in our DFT code, with a search for lower electronic states (188 atoms): 15,062 s on 16 vCPUs (AMD EPYC 9755).", "r²SCAN+rVV10 force constants by finite differences in our DFT code, 7 runs (180 to 188 atoms): 232 to 2,493 s each on 16 vCPUs (AMD EPYC, AMD EPYC 9755, Intel Xeon).", "r²SCAN+rVV10 force constants by finite differences in our DFT code, 2 runs (2 to 8 atoms): 56 to 246 s each on 8 vCPUs (Intel Xeon).", "search for paths from the adsorbed complex with the learned potential PET-MAD and D3(BJ) (188 atoms): 7,819 s on 8 vCPUs (AMD EPYC 9755).", "r²SCAN+rVV10 search for a saddle in our DFT code, with the learned potential PET-MAD choosing the steps (188 atoms): 349 s on 16 vCPUs (AMD EPYC 9755)."]}